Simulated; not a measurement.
{"material": "amorphous Hf₀.₈Ti₀.₂O₁.₄₅N₀.₃₆ on Ge", "family": "amorphous insulators on silicon, germanium and other cubic channels", "design": {"channel": "Ge", "host": "Hf", "guest": "Ti", "share": 0.2, "nitrogen": 0.2}, "what": "one periodic stack of amorphous Hf₀.₈Ti₀.₂O₁.₄₅N₀.₃₆ and Ge(001), with two interfaces", "formula": "Hf36Ti9Ge88N20O76", "method": "A stack is periodic, with two abrupt interfaces on Ge(001), and has no native oxide, interlayer, hydrogen or fixed charge. The insulator has just enough extra anions to take the electrons of the faces' cut bonds. The insulator was melted and quenched between the faces by the learned potential PET-MAD, with every mass set to 25 u, under restraints that keep the channel whole, its back bonds free of anions, the anions apart and the film unpolarised. Then r²SCAN relaxed it for up to about eight steps at one k-point, with the channel's inner planes held, and lined up the two sides by the potentials at their atoms. The insulator's edges are medians over 6 cells of the glass alone, which PET-MAD quenched and r²SCAN relaxed. They are from PBE0 with 1/ε∞ of exact exchange, in one snapshot of PET-MAD's zero-point and 300 K vibrations. The channel's edges are HSE06's at r²SCAN's lattice, with the valence edge raised as spin–orbit coupling raises r²SCAN's. The code is our DFT code, but for the channel's lattice and spin–orbit shift and the glass's ε∞, which are VASP's.", "check_against_measurements": {"summary": "This method failed its check, against internal photoemission from one group on 12 channels and photoemission from seven groups on silicon. Between channels, a change in the insulator's conduction edge over the channel's valence edge was 0.68 eV off (root mean square), where 0.5 was allowed and predicting no change gives 0.70. A change of insulator was 0.69 eV off for electrons, against 0.64, and 0.87 for holes, against 0.92. Without silica, both were about twice as far off as predicting no change. Against internal photoemission, the conduction edges of insulators other than silica lay 0.5 eV too low on silicon, on average, and 0.5 eV too high on germanium. Barriers for holes were 0.7 eV too high on average, and Al₂O₃'s and HfO₂'s on silicon 0.9 to 2.3 eV too high. Nine of the alloy channels weren't compared, SiGe among them. The channel's gap, which the barrier for electrons subtracts, is unchecked, as are the density, the permittivity and the bonds.", "properties": {}}, "caveats": ["The potential feels no long-range field, and it sets where the ions near the interface end up, and so the interface's dipole. Melting eight pairs again in r²SCAN moved their mean barriers by up to 0.7 eV, and the standard errors leave that out.", "A stack has a gap if r²SCAN gives it over 0.3 eV at its one k-point. The others are averaged in, and the mean is unsound if they are the majority.", "By our own rule, a cell is partly crystallised if its cations' strongest Bragg peak is over half a perfect crystal's. Glassy ones have 0.15 to 0.4 of it, and some lie between.", "The hybrid's gaps of these glasses can miss those of real films by about 2 eV either way. Silica's is 9.9 eV against a measured 8.9 (Afanas'ev and Stesmans, 2000)."], "against_photoemission": "This very pair wasn't compared. In the check's HfO₂ on Ge, the insulator's conduction edge over the channel's valence edge is 0.52 eV above one group's measured value, and the barrier for holes is within 0.1 eV of what follows from that group's gap of the insulator. Nitrogen moves the valence edge, and this design may miss by another amount.", "this_stack": {"electron_barrier_ev": 1.49, "hole_barrier_ev": 2.365, "r2scan_gap_at_one_k_point_ev": 0.58}, "mean_of_all_stacks": {"electron_barrier_ev": 1.521, "hole_barrier_ev": 2.332, "percent_with_a_gap": 80.0}, "partly_crystallised": false, "strongest_bragg_peak_of_the_cations": 0.262, "mean_atom_of_the_channel_faces": {"bonds_to_insulator_anions": 2.062, "bonds_to_insulator_cations": 0.125, "bonds_along_the_face": 0.0, "share_with_under_four_bonds": 0.0}, "largest_force_left_ev_angstrom": 0.164, "quench_ps": 14.1, "structure_from_learned_potential": {"lattice_angstrom": [[11.361, 0.0, 0.0], [0.0, 11.361, 0.0], [0.0, 0.0, 30.225]], "sites_fractional": [["Ge", 0.0997, 0.0376, 0.4829], ["Ge", 0.275, 0.2486, 0.4571], ["Ge", 0.0151, 0.5118, 0.4746], ["Ge", 0.2311, 0.7205, 0.4738], ["Ge", 0.5319, 0.0225, 0.4704], ["Ge", 0.7516, 0.2186, 0.4721], ["Ge", 0.4877, 0.4633, 0.4676], ["Ge", 0.7848, 0.7966, 0.4817], ["Ge", 0.132, 0.383, 0.4233], ["Ge", 0.4002, 0.121, 0.4154], ["Ge", 0.1408, 0.8787, 0.4259], ["Ge", 0.3815, 0.6195, 0.4261], ["Ge", 0.6425, 0.3664, 0.4241], ["Ge", 0.9097, 0.116, 0.4312], ["Ge", 0.6477, 0.886, 0.4248], ["Ge", 0.8684, 0.6303, 0.4315], ["Ge", 0.0043, 0.2544, 0.3785], ["Ge", 0.2578, 0.0009, 0.3752], ["Ge", 0.9995, 0.7526, 0.3807], ["Ge", 0.2543, 0.5056, 0.3758], ["Ge", 0.5125, 0.2578, 0.3733], ["Ge", 0.7661, 0.0102, 0.3773], ["Ge", 0.5085, 0.7559, 0.3803], ["Ge", 0.755, 0.5056, 0.3786], ["Ge", 0.125, 0.125, 0.3289], ["Ge", 0.375, 0.375, 0.3289], ["Ge", 0.125, 0.625, 0.3289], ["Ge", 0.375, 0.875, 0.3289], ["Ge", 0.625, 0.125, 0.3289], ["Ge", 0.875, 0.375, 0.3289], ["Ge", 0.625, 0.625, 0.3289], ["Ge", 0.875, 0.875, 0.3289], ["Ge", 0.0, 0.0, 0.2819], ["Ge", 0.25, 0.25, 0.2819], ["Ge", 0.0, 0.5, 0.2819], ["Ge", 0.25, 0.75, 0.2819], ["Ge", 0.5, 0.0, 0.2819], ["Ge", 0.75, 0.25, 0.2819], ["Ge", 0.5, 0.5, 0.2819], ["Ge", 0.75, 0.75, 0.2819], ["Ge", 0.125, 0.375, 0.2349], ["Ge", 0.375, 0.125, 0.2349], ["Ge", 0.125, 0.875, 0.2349], ["Ge", 0.375, 0.625, 0.2349], ["Ge", 0.625, 0.375, 0.2349], ["Ge", 0.875, 0.125, 0.2349], ["Ge", 0.625, 0.875, 0.2349], ["Ge", 0.875, 0.625, 0.2349], ["Ge", 0.0, 0.25, 0.1879], ["Ge", 0.25, 0.0, 0.1879], ["Ge", 0.0, 0.75, 0.1879], ["Ge", 0.25, 0.5, 0.1879], ["Ge", 0.5, 0.25, 0.1879], ["Ge", 0.75, 0.0, 0.1879], ["Ge", 0.5, 0.75, 0.1879], ["Ge", 0.75, 0.5, 0.1879], ["Ge", 0.125, 0.125, 0.141], ["Ge", 0.375, 0.375, 0.141], ["Ge", 0.125, 0.625, 0.141], ["Ge", 0.375, 0.875, 0.141], ["Ge", 0.625, 0.125, 0.141], ["Ge", 0.875, 0.375, 0.141], ["Ge", 0.625, 0.625, 0.141], ["Ge", 0.875, 0.875, 0.141], ["Ge", 0.0047, 0.9998, 0.093], ["Ge", 0.2507, 0.2452, 0.0905], ["Ge", 0.0046, 0.4985, 0.0948], ["Ge", 0.2484, 0.7476, 0.0974], ["Ge", 0.5005, 0.0013, 0.0891], ["Ge", 0.7485, 0.2497, 0.0904], ["Ge", 0.5059, 0.4957, 0.0918], ["Ge", 0.7489, 0.7502, 0.0928], ["Ge", 0.1195, 0.3727, 0.0449], ["Ge", 0.3712, 0.1218, 0.0382], ["Ge", 0.1403, 0.8761, 0.0492], ["Ge", 0.3697, 0.6252, 0.0517], ["Ge", 0.6293, 0.3765, 0.0386], ["Ge", 0.8777, 0.1202, 0.0449], ["Ge", 0.6254, 0.8691, 0.0415], ["Ge", 0.8855, 0.6271, 0.0498], ["Ge", 0.9734, 0.2713, 0.9979], ["Ge", 0.2717, 0.9597, 0.9925], ["Ge", 0.0008, 0.7642, 0.0031], ["Ge", 0.2668, 0.4854, 0.0022], ["Ge", 0.4807, 0.2667, 0.9904], ["Ge", 0.779, 0.9735, 0.9964], ["Ge", 0.4722, 0.7557, 0.0], ["Ge", 0.7759, 0.5093, 0.9967], ["N", 0.6264, 0.6955, 0.7947], ["N", 0.3846, 0.8602, 0.9678], ["O", 0.1734, 0.7127, 0.7677], ["N", 0.3171, 0.0242, 0.9057], ["Hf", 0.8309, 0.8541, 0.6095], ["O", 0.2284, 0.0792, 0.6432], ["O", 0.1395, 0.9664, 0.9609], ["Hf", 0.9778, 0.6219, 0.6335], ["O", 0.1075, 0.1138, 0.8665], ["O", 0.4594, 0.2891, 0.6731], ["O", 0.2444, 0.7579, 0.5317], ["O", 0.0453, 0.2141, 0.9515], ["Hf", 0.6819, 0.1626, 0.5646], ["O", 0.2963, 0.605, 0.6496], ["O", 0.1478, 0.9605, 0.5343], ["Hf", 0.4117, 0.374, 0.5563], ["Hf", 0.4138, 0.1199, 0.6424], ["O", 0.2532, 0.8505, 0.6734], ["Ti", 0.1159, 0.5791, 0.9014], ["O", 0.0357, 0.7082, 0.9489], ["O", 0.909, 0.7135, 0.5782], ["Hf", 0.7118, 0.121, 0.7784], ["Hf", 0.6119, 0.8719, 0.8343], ["N", 0.5475, 0.1781, 0.7638], ["O", 0.4125, 0.7807, 0.7388], ["Ti", 0.2383, 0.9901, 0.7008], ["Hf", 0.6695, 0.1111, 0.8938], ["O", 0.984, 0.4385, 0.5246], ["Hf", 0.6344, 0.3631, 0.8412], ["Hf", 0.8021, 0.6401, 0.813], ["O", 0.0952, 0.2662, 0.7943], ["Hf", 0.3547, 0.4479, 0.6772], ["Ti", 0.7203, 0.0659, 0.659], ["O", 0.1202, 0.6836, 0.5983], ["O", 0.9295, 0.5085, 0.8014], ["O", 0.9223, 0.8468, 0.5046], ["O", 0.5388, 0.5014, 0.6934], ["O", 0.9495, 0.3269, 0.8634], ["O", 0.3781, 0.6473, 0.8146], ["Ti", 0.7738, 0.7601, 0.7113], ["Hf", 0.3101, 0.4884, 0.7871], ["Ti", 0.9253, 0.0173, 0.7236], ["N", 0.9381, 0.4439, 0.6296], ["Hf", 0.547, 0.8573, 0.5665], ["Ti", 0.5251, 0.8778, 0.7136], ["Hf", 0.2454, 0.7001, 0.7037], ["O", 0.5066, 0.4787, 0.8771], ["N", 0.4175, 0.0162, 0.7016], ["N", 0.9598, 0.0634, 0.7803], ["O", 0.5863, 0.9435, 0.7666], ["Hf", 0.9281, 0.3355, 0.7973], ["O", 0.8656, 0.376, 0.9744], ["Hf", 0.8556, 0.446, 0.9056], ["Hf", 0.9199, 0.9097, 0.8226], ["O", 0.6615, 0.9349, 0.6787], ["Hf", 0.9299, 0.3347, 0.5733], ["N", 0.8641, 0.7472, 0.6629], ["N", 0.458, 0.7145, 0.5866], ["O", 0.6847, 0.5112, 0.6192], ["O", 0.5478, 0.2076, 0.8547], ["O", 0.427, 0.91, 0.8224], ["O", 0.5575, 0.9713, 0.8901], ["O", 0.7842, 0.1202, 0.7151], ["O", 0.1108, 0.9188, 0.8235], ["Hf", 0.608, 0.3616, 0.6354], ["Ti", 0.5164, 0.6233, 0.7407], ["N", 0.4469, 0.9601, 0.5153], ["N", 0.5295, 0.4671, 0.7885], ["O", 0.1929, 0.5348, 0.8544], ["O", 0.2043, 0.3673, 0.6699], ["N", 0.753, 0.2883, 0.7965], ["Hf", 0.4234, 0.0512, 0.7739], ["O", 0.2767, 0.4841, 0.5572], ["Hf", 0.0256, 0.6114, 0.7586], ["N", 0.3924, 0.4003, 0.9771], ["O", 0.0663, 0.9767, 0.6958], ["O", 0.5252, 0.7434, 0.8747], ["Hf", 0.4197, 0.5274, 0.9306], ["O", 0.9536, 0.7427, 0.8019], ["Hf", 0.8738, 0.7384, 0.916], ["O", 0.431, 0.9815, 0.6008], ["N", 0.6392, 0.1226, 0.4982], ["O", 0.3227, 0.1383, 0.8188], ["Hf", 0.1444, 0.0908, 0.7975], ["Hf", 0.8726, 0.3262, 0.6751], ["Hf", 0.0994, 0.2756, 0.8947], ["O", 0.7301, 0.3066, 0.8959], ["O", 0.5144, 0.4931, 0.5227], ["N", 0.7408, 0.0194, 0.8368], ["O", 0.509, 0.1992, 0.9379], ["O", 0.8069, 0.2572, 0.5289], ["O", 0.6983, 0.3366, 0.6947], ["Hf", 0.2742, 0.811, 0.812], ["Hf", 0.1347, 0.3058, 0.7239], ["O", 0.9592, 0.3734, 0.7303], ["Ti", 0.3986, 0.8861, 0.9019], ["O", 0.3619, 0.1995, 0.5778], ["O", 0.2573, 0.9551, 0.7649], ["O", 0.148, 0.4738, 0.7602], ["O", 0.8362, 0.6357, 0.743], ["Hf", 0.5423, 0.3396, 0.7381], ["N", 0.6032, 0.7222, 0.6972], ["O", 0.7143, 0.9979, 0.5898], ["O", 0.3833, 0.3397, 0.4867], ["O", 0.5945, 0.1501, 0.6332], ["O", 0.0031, 0.1995, 0.6802], ["O", 0.8724, 0.8476, 0.9777], ["O", 0.4531, 0.4578, 0.6162], ["N", 0.3537, 0.5724, 0.7307], ["O", 0.7895, 0.2522, 0.6161], ["O", 0.0494, 0.4451, 0.9225], ["O", 0.2728, 0.3041, 0.8927], ["Hf", 0.1429, 0.9465, 0.8951], ["O", 0.9634, 0.8884, 0.8879], ["O", 0.5785, 0.3023, 0.5719], ["O", 0.0731, 0.6357, 0.6934], ["O", 0.0258, 0.1962, 0.5859], ["O", 0.7765, 0.7824, 0.8569], ["O", 0.0063, 0.9171, 0.5963], ["O", 0.3495, 0.3519, 0.7444], ["O", 0.2046, 0.146, 0.7338], ["Hf", 0.5752, 0.6394, 0.6323], ["O", 0.7377, 0.5121, 0.8539], ["Hf", 0.0476, 0.0722, 0.6317], ["N", 0.2201, 0.1412, 0.4964], ["O", 0.669, 0.7759, 0.6097], ["Hf", 0.294, 0.6396, 0.5827], ["Hf", 0.0545, 0.798, 0.549], ["Ti", 0.5277, 0.6172, 0.8364], ["O", 0.7497, 0.048, 0.9469], ["O", 0.9475, 0.6104, 0.8795], ["O", 0.874, 0.0107, 0.6505], ["O", 0.0951, 0.6431, 0.4922], ["O", 0.675, 0.8069, 0.5226], ["N", 0.7879, 0.5884, 0.9449], ["Hf", 0.3847, 0.1757, 0.883], ["N", 0.2569, 0.8066, 0.8798], ["Hf", 0.3152, 0.0421, 0.5475], ["O", 0.5136, 0.6423, 0.9618], ["O", 0.2487, 0.5675, 0.9471], ["O", 0.8392, 0.8892, 0.7455]]}, "structure_after_r2scan": {"lattice_angstrom": [[11.361, 0.0, 0.0], [0.0, 11.361, 0.0], [0.0, 0.0, 30.225]], "sites_fractional": [["Ge", 0.0923, 0.0394, 0.4788], ["Ge", 0.2666, 0.2513, 0.4554], ["Ge", 0.0082, 0.5128, 0.4724], ["Ge", 0.2221, 0.7221, 0.4726], ["Ge", 0.5224, 0.0253, 0.4693], ["Ge", 0.7402, 0.221, 0.471], ["Ge", 0.4789, 0.4643, 0.4667], ["Ge", 0.7738, 0.7978, 0.4807], ["Ge", 0.1257, 0.3846, 0.4223], ["Ge", 0.3931, 0.1239, 0.4149], ["Ge", 0.1356, 0.8784, 0.4252], ["Ge", 0.3747, 0.6201, 0.4261], ["Ge", 0.6349, 0.3691, 0.4238], ["Ge", 0.9017, 0.1222, 0.4316], ["Ge", 0.6403, 0.8883, 0.4249], ["Ge", 0.8608, 0.6296, 0.4316], ["Ge", 0.0015, 0.2529, 0.3773], ["Ge", 0.255, 0.9992, 0.3745], ["Ge", 0.9956, 0.7508, 0.3803], ["Ge", 0.2517, 0.5042, 0.3749], ["Ge", 0.51, 0.2561, 0.3726], ["Ge", 0.7633, 0.0087, 0.3772], ["Ge", 0.5063, 0.7547, 0.3796], ["Ge", 0.7522, 0.5046, 0.3776], ["Ge", 0.125, 0.125, 0.3289], ["Ge", 0.375, 0.375, 0.3289], ["Ge", 0.125, 0.625, 0.3289], ["Ge", 0.375, 0.875, 0.3289], ["Ge", 0.625, 0.125, 0.3289], ["Ge", 0.875, 0.375, 0.3289], ["Ge", 0.625, 0.625, 0.3289], ["Ge", 0.875, 0.875, 0.3289], ["Ge", 0.0, 0.0, 0.2819], ["Ge", 0.25, 0.25, 0.2819], ["Ge", 0.0, 0.5, 0.2819], ["Ge", 0.25, 0.75, 0.2819], ["Ge", 0.5, 0.0, 0.2819], ["Ge", 0.75, 0.25, 0.2819], ["Ge", 0.5, 0.5, 0.2819], ["Ge", 0.75, 0.75, 0.2819], ["Ge", 0.125, 0.375, 0.2349], ["Ge", 0.375, 0.125, 0.2349], ["Ge", 0.125, 0.875, 0.2349], ["Ge", 0.375, 0.625, 0.2349], ["Ge", 0.625, 0.375, 0.2349], ["Ge", 0.875, 0.125, 0.2349], ["Ge", 0.625, 0.875, 0.2349], ["Ge", 0.875, 0.625, 0.2349], ["Ge", 0.0, 0.25, 0.1879], ["Ge", 0.25, 0.0, 0.1879], ["Ge", 0.0, 0.75, 0.1879], ["Ge", 0.25, 0.5, 0.1879], ["Ge", 0.5, 0.25, 0.1879], ["Ge", 0.75, 0.0, 0.1879], ["Ge", 0.5, 0.75, 0.1879], ["Ge", 0.75, 0.5, 0.1879], ["Ge", 0.125, 0.125, 0.141], ["Ge", 0.375, 0.375, 0.141], ["Ge", 0.125, 0.625, 0.141], ["Ge", 0.375, 0.875, 0.141], ["Ge", 0.625, 0.125, 0.141], ["Ge", 0.875, 0.375, 0.141], ["Ge", 0.625, 0.625, 0.141], ["Ge", 0.875, 0.875, 0.141], ["Ge", 0.0003, 0.002, 0.0932], ["Ge", 0.2465, 0.2432, 0.0914], ["Ge", 0.9992, 0.5019, 0.0961], ["Ge", 0.2409, 0.7557, 0.0967], ["Ge", 0.4964, 0.9969, 0.0883], ["Ge", 0.7425, 0.253, 0.0907], ["Ge", 0.5034, 0.4981, 0.0933], ["Ge", 0.7438, 0.7528, 0.0925], ["Ge", 0.1061, 0.3665, 0.0484], ["Ge", 0.3648, 0.1194, 0.0383], ["Ge", 0.1399, 0.8922, 0.0462], ["Ge", 0.3623, 0.6225, 0.0547], ["Ge", 0.6188, 0.3792, 0.0386], ["Ge", 0.8653, 0.1183, 0.0451], ["Ge", 0.6077, 0.8551, 0.0382], ["Ge", 0.8816, 0.631, 0.0503], ["Ge", 0.9587, 0.2709, 0.9992], ["Ge", 0.2636, 0.9819, 0.9802], ["Ge", 0.9899, 0.779, 0.0056], ["Ge", 0.2569, 0.4766, 0.0117], ["Ge", 0.4633, 0.2712, 0.9921], ["Ge", 0.7578, 0.974, 0.9972], ["Ge", 0.4425, 0.7352, 0.9934], ["Ge", 0.7663, 0.5114, 0.9999], ["N", 0.6009, 0.7064, 0.7961], ["N", 0.3695, 0.859, 0.9669], ["O", 0.1528, 0.7185, 0.7671], ["N", 0.2919, 0.0365, 0.919], ["Hf", 0.8124, 0.8587, 0.6076], ["O", 0.2095, 0.0872, 0.643], ["O", 0.1121, 0.9523, 0.9612], ["Hf", 0.9645, 0.6309, 0.632], ["O", 0.0901, 0.1228, 0.8666], ["O", 0.4453, 0.2939, 0.67], ["O", 0.2322, 0.7629, 0.5304], ["O", 0.0289, 0.2131, 0.9518], ["Hf", 0.6681, 0.1689, 0.5631], ["O", 0.285, 0.6128, 0.6491], ["O", 0.1317, 0.9652, 0.5317], ["Hf", 0.3974, 0.3799, 0.555], ["Hf", 0.3959, 0.1278, 0.6404], ["O", 0.2301, 0.8564, 0.6732], ["Ti", 0.0893, 0.5827, 0.9173], ["O", 0.0179, 0.7153, 0.9515], ["O", 0.8941, 0.7214, 0.5773], ["Hf", 0.6907, 0.1304, 0.7791], ["Hf", 0.5874, 0.8876, 0.8326], ["N", 0.5272, 0.1869, 0.7636], ["O", 0.3945, 0.7881, 0.7373], ["Ti", 0.2171, 0.9964, 0.6994], ["Hf", 0.6467, 0.1257, 0.8962], ["O", 0.9751, 0.4404, 0.5225], ["Hf", 0.6103, 0.3774, 0.8427], ["Hf", 0.7787, 0.6473, 0.8129], ["O", 0.0635, 0.2664, 0.7909], ["Hf", 0.3434, 0.4529, 0.6768], ["Ti", 0.7017, 0.0708, 0.6581], ["O", 0.1064, 0.6928, 0.5976], ["O", 0.9096, 0.5183, 0.8033], ["O", 0.9142, 0.8472, 0.5015], ["O", 0.5235, 0.5081, 0.694], ["O", 0.9362, 0.3361, 0.8633], ["O", 0.3542, 0.6552, 0.8157], ["Ti", 0.7563, 0.7632, 0.71], ["Hf", 0.3068, 0.4906, 0.784], ["Ti", 0.9009, 0.0175, 0.7244], ["N", 0.9253, 0.454, 0.6274], ["Hf", 0.5331, 0.8628, 0.5657], ["Ti", 0.5072, 0.8903, 0.7122], ["Hf", 0.2271, 0.7046, 0.7031], ["O", 0.4763, 0.4869, 0.8753], ["N", 0.3983, 0.0227, 0.6999], ["N", 0.9361, 0.063, 0.7806], ["O", 0.5674, 0.9559, 0.7641], ["Hf", 0.9041, 0.3474, 0.7975], ["O", 0.8476, 0.374, 0.9763], ["Hf", 0.8356, 0.449, 0.9078], ["Hf", 0.8989, 0.9103, 0.8235], ["O", 0.6439, 0.9381, 0.6773], ["Hf", 0.9151, 0.3429, 0.5715], ["N", 0.8504, 0.756, 0.6622], ["N", 0.4432, 0.7201, 0.5854], ["O", 0.6696, 0.518, 0.6193], ["O", 0.5245, 0.2245, 0.8558], ["O", 0.4077, 0.9214, 0.8168], ["O", 0.5179, 0.9986, 0.8864], ["O", 0.7619, 0.1197, 0.7158], ["O", 0.0888, 0.9251, 0.8233], ["Hf", 0.5943, 0.366, 0.634], ["Ti", 0.5007, 0.6391, 0.7411], ["N", 0.4356, 0.9643, 0.5144], ["N", 0.5157, 0.4801, 0.789], ["O", 0.2079, 0.5476, 0.88], ["O", 0.1888, 0.3793, 0.6723], ["N", 0.7276, 0.3026, 0.7946], ["Hf", 0.3989, 0.0658, 0.7718], ["O", 0.2631, 0.4905, 0.5564], ["Hf", 0.0076, 0.6129, 0.7585], ["N", 0.3595, 0.3889, 0.9771], ["O", 0.0464, 0.9905, 0.6959], ["O", 0.5031, 0.7673, 0.8751], ["Hf", 0.3491, 0.5017, 0.9225], ["O", 0.9329, 0.7451, 0.8018], ["Hf", 0.8553, 0.7417, 0.9177], ["O", 0.4157, 0.9869, 0.5998], ["N", 0.6282, 0.1262, 0.4973], ["O", 0.2995, 0.1374, 0.8223], ["Hf", 0.1213, 0.0965, 0.7971], ["Hf", 0.8588, 0.341, 0.6735], ["Hf", 0.0822, 0.282, 0.8967], ["O", 0.7122, 0.3107, 0.8961], ["O", 0.5026, 0.4969, 0.522], ["N", 0.7151, 0.0285, 0.8376], ["O", 0.4953, 0.2042, 0.9389], ["O", 0.7934, 0.2623, 0.5277], ["O", 0.6855, 0.3433, 0.6936], ["Hf", 0.255, 0.8223, 0.8095], ["Hf", 0.1111, 0.3108, 0.7233], ["O", 0.9395, 0.395, 0.73], ["Ti", 0.3823, 0.8892, 0.9041], ["O", 0.346, 0.204, 0.5761], ["O", 0.2322, 0.9621, 0.7632], ["O", 0.135, 0.4769, 0.7652], ["O", 0.815, 0.6399, 0.7426], ["Hf", 0.5389, 0.3519, 0.739], ["N", 0.5847, 0.7289, 0.6972], ["O", 0.6989, 0.0049, 0.5894], ["O", 0.3737, 0.3424, 0.4858], ["O", 0.5792, 0.1544, 0.6321], ["O", 0.9877, 0.2155, 0.6807], ["O", 0.8569, 0.8515, 0.9785], ["O", 0.4408, 0.4658, 0.6152], ["N", 0.3377, 0.5794, 0.7302], ["O", 0.7732, 0.2652, 0.6152], ["O", 0.0239, 0.4413, 0.9282], ["O", 0.2608, 0.3115, 0.8942], ["Hf", 0.1198, 0.9557, 0.8953], ["O", 0.9451, 0.8912, 0.8885], ["O", 0.5626, 0.3063, 0.5708], ["O", 0.0564, 0.6377, 0.6932], ["O", 0.0081, 0.2044, 0.5865], ["O", 0.7584, 0.7878, 0.857], ["O", 0.9893, 0.9261, 0.5947], ["O", 0.3483, 0.3582, 0.743], ["O", 0.1949, 0.1567, 0.7352], ["Hf", 0.5563, 0.6424, 0.632], ["O", 0.7199, 0.5208, 0.8561], ["Hf", 0.0276, 0.0783, 0.6311], ["N", 0.2104, 0.1434, 0.4943], ["O", 0.6501, 0.7811, 0.6103], ["Hf", 0.2789, 0.6456, 0.582], ["Hf", 0.0406, 0.8059, 0.5473], ["Ti", 0.5001, 0.6314, 0.8397], ["O", 0.7229, 0.045, 0.9467], ["O", 0.9352, 0.6122, 0.8844], ["O", 0.857, 0.0198, 0.6499], ["O", 0.0883, 0.6434, 0.4899], ["O", 0.6725, 0.8162, 0.5246], ["N", 0.7717, 0.5903, 0.9474], ["Hf", 0.3683, 0.174, 0.8855], ["N", 0.2438, 0.8296, 0.8776], ["Hf", 0.3012, 0.0452, 0.5454], ["O", 0.4437, 0.6293, 0.9499], ["O", 0.2051, 0.563, 0.9639], ["O", 0.8156, 0.8891, 0.746]]}, "definitions": "The barrier for holes is the channel's valence edge less the insulator's, and that for electrons is the insulator's conduction edge less the channel's. By our own rule, the glass's valence edge passes over one filled level for every 20 anions, which in oxides usually puts it 0.2 to 0.7 eV under the highest, and with nitrogen can put it further. Its conduction edge passes over up to as many empty levels that are spread over fewer than ten atoms.", "run_times": ["r²SCAN and HSE06 on the channel's crystal in our DFT code (8 atoms): 44 s on 16 vCPUs (Intel Xeon).", "melt, quench and vibrations of the glass with PET-MAD, 6 runs (99 atoms): 696 to 803 s each on 4 vCPUs (Intel Xeon).", "r²SCAN relaxation of the glass in our DFT code, 6 runs (99 atoms): 232 to 465 s each on 16 vCPUs (AMD EPYC, Intel Xeon).", "levels of the glass in our DFT code, once with HSE06 and twice with dielectric-dependent PBE0, 6 runs (99 atoms): 440 to 989 s each on 16 vCPUs (AMD EPYC, Intel Xeon).", "melt and quench of the insulator on the channel with PET-MAD, 10 runs (229 atoms): 404 to 2,013 s each on 16 vCPUs (AMD EPYC, Intel Xeon).", "r²SCAN relaxation of the stack in our DFT code, 10 runs (229 atoms): 400 to 753 s each on 16 vCPUs (AMD EPYC, Intel Xeon)."]}